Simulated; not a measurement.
{"formula": "La4Pt", "space_group": "I4/m", "property": "Bader charges", "method": {"name": "r²SCAN, with Bader's analysis of the density", "program": "our DFT code", "known_error": "In our tests on over 100 crystals, our DFT code's and VASP's mean charges of an element differed by 0.01 e in the median, and by about 0.3 e at most, in perchlorates, where our DFT code's match a calculation with all the electrons."}, "notes": ["A Bader charge is not an oxidation state: in a salt it's usually smaller, and in an alloy it also counts how the atoms share the space.", "Our own script averages the atoms' charges, and gives any maximum of the density on a bond between two like atoms of a non-metal or metalloid to those atoms.", "Electrons between the atoms, as in an electride, count as an atom's unless the density has a maximum there.", "The values leave out spin–orbit coupling."], "caution": "The crystal's structure or ground state is in some doubt; see the notes after the results.", "structure": {"cell": {"a": 9.36, "c": 3.804}, "sites": [["La", "8h", 0.245, 0.4272, 0], ["Pt", "2a", 0, 0, 0]], "relaxed_in": "r²SCAN", "starting_structure": "a calculated one from the Alexandria database"}, "values": {"mean_charges_e": {"La": 0.54, "Pt": -2.16}, "mean_basin_volumes_Å3": {"La": 33.1, "Pt": 34.0}}, "ground_state": {"method": "r²SCAN", "program": "our DFT code", "energy_above_hull_meV_per_atom": 77, "magnetic_order": "antiferromagnetic"}, "notes_on_the_results": {"notes": ["The remaining notes are on the crystal's structure and ground state.", "DFT often gives a metal weak moments that the real one lacks, so this one's may not be real."]}, "run_times": {"this_property": ["Our DFT code, r²SCAN single point with Bader charges, 2 runs (5 atoms, 648 k-points, spin-polarised): 59 to 87 s each on 16 vCPUs (AMD EPYC)."]}}